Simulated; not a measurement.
{"formula": "C16H16O4S", "space_group": "P-1", "property": "spin–orbit splittings at the band edges", "method": {"name": "r²SCAN with spin–orbit coupling", "program": "dft", "known_error": "In our tests on 11 semiconductors with no atom heavier than tellurium, r²SCAN's split-off energies were typically 5% under the measured ones (in Carrier and Wei, arXiv:cond-mat/0403409), while its gaps are usually too narrow, and its spin splittings have had only one test against measurement (Sakano et al., arXiv:1205.3005)."}, "notes": ["The bands, and so the gap, were made self-consistent with spin–orbit coupling, with no atom moved.", "The crystal has an inversion, which with time reversal keeps every level twofold, so no band's spins are split.", "Coordinates of k are in the reciprocal axes of the conventional cell.", "The remaining notes are on the crystal's structure and ground state.", "In a crystal of molecules, the gap in r²SCAN+rVV10 was typically 35 to 45% narrower than by G₀W₀ in our tests."], "structure": {"cell": {"a": 6.632, "b": 9.877, "c": 10.934, "alpha": 100.08, "beta": 95.87, "gamma": 102.95}, "sites": [["C", "2i", 0.1263, 0.1454, 0.4069], ["C", "2i", 0.1625, 0.1623, 0.8955], ["C", "2i", 0.1755, 0.1812, 0.0253], ["C", "2i", 0.1792, 0.2628, 0.8204], ["C", "2i", 0.1884, 0.305, 0.4457], ["C", "2i", 0.2034, 0.3076, 0.111], ["C", "2i", 0.2203, 0.4106, 0.854], ["C", "2i", 0.2345, 0.4457, 0.092], ["C", "2i", 0.2376, 0.4771, 0.6339], ["C", "2i", 0.2491, 0.4967, 0.9811], ["C", "2i", 0.2448, 0.5058, 0.7697], ["C", "2i", 0.2907, 0.642, 0.9704], ["C", "2i", 0.2887, 0.6463, 0.841], ["C", "2i", 0.3299, 0.7673, 0.07], ["C", "2i", 0.3421, 0.799, 0.4051], ["C", "2i", 0.379, 0.8589, 0.2895], ["H", "2i", 0.0297, 0.8976, 0.5719], ["H", "2i", 0.0737, 0.3536, 0.4035], ["H", "2i", 0.1244, 0.1144, 0.3058], ["H", "2i", 0.1381, 0.0532, 0.8456], ["H", "2i", 0.1642, 0.0859, 0.0635], ["H", "2i", 0.1624, 0.2207, 0.7207], ["H", "2i", 0.1797, 0.7405, 0.3981], ["H", "2i", 0.2048, 0.2983, 0.2083], ["H", "2i", 0.2378, 0.0986, 0.4545], ["H", "2i", 0.2762, 0.927, 0.27], ["H", "2i", 0.2532, 0.5255, 0.1764], ["H", "2i", 0.3428, 0.3501, 0.4229], ["H", "2i", 0.3773, 0.884, 0.4886], ["H", "2i", 0.3761, 0.8851, 0.8901], ["H", "2i", 0.4408, 0.7268, 0.4189], ["H", "2i", 0.4594, 0.08, 0.7051], ["O", "2i", 0.1975, 0.3381, 0.5807], ["O", "2i", 0.2656, 0.5691, 0.5717], ["O", "2i", 0.338, 0.7391, 0.186], ["O", "2i", 0.3555, 0.89, 0.055], ["S", "2i", 0.3403, 0.7955, 0.7761]], "relaxed_in": "r²SCAN+rVV10", "starting_structure": "a measured one from the Crystallography Open Database"}, "values": {"r²SCAN_gap_without_the_coupling_eV": 2.28, "r²SCAN_gap_with_the_coupling_eV": 2.28, "valence_top_at": "zone-boundary point k = (0, 0.5, 0)", "conduction_bottom_at": "near k = (−0.29, 0.25, 0.21)", "valence_spin_splitting_meV": 0, "valence_spin_splitting_coefficient_α_eV_Å": 0, "conduction_spin_splitting_meV": 0, "conduction_spin_splitting_coefficient_α_eV_Å": 0}, "ground_state": {"method": "r²SCAN+rVV10", "program": "dft", "energy_above_hull_meV_per_atom": 193, "magnetic_order": "none"}, "notes_on_the_results": {"notes": ["Without the coupling, neither edge is a threefold level that lies clear of the other bands, so no split-off energy is given."]}, "run_times": {"this_property": ["r²SCAN single point, 2 runs (74 atoms): 7 s (16 k-points) and 17 s (72 k-points) on 16 vCPUs (AMD EPYC).", "r²SCAN single point with band energies, 2 runs (74 atoms, 16 k-points): 13 s (bands at 37 k-points) and 39 s (bands at 89 k-points) on 16 vCPUs (AMD EPYC).", "r²SCAN+SOC single point with band energies (74 atoms, 16 k-points, with a search for the band edges over many further k-points): 22 s on 16 vCPUs (AMD EPYC).", "Together these used 26 vCPU-minutes."]}}